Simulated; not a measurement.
{"formula": "SrSb2O6", "space_group": "P-31m", "property": "Seebeck coefficient against doping and temperature", "of": {"carriers": "electrons"}, "method": {"name": "Boltzmann equation at a constant relaxation time, on HSE06's bands with spin–orbit coupling, as our own script fitted them to its levels and r²SCAN's", "program": "The DFT code and BoltzTraP2 26.3.1"}, "notes": ["BoltzTraP2 interpolated the bands from 65 k-points that symmetry leaves distinct, and misses further points near the edges by about 3 meV.", "Each mass is that of one parabolic band with as many electrons and the same conductivity or Seebeck coefficient.", "The values without an axis are for grains of all orientations side by side.", "While one sign of carrier conducts, the coefficient depends on how the relaxation time changes with energy, and not on its length. The second set of values has scattering in proportion to the density of states, which in doped crystals missed measurements by more, nearly always falling short, and sometimes had the wrong sign.", "The highest power factor is sought among the dopings of 10¹⁷ to 10²¹ per cm³ that give the coefficient the carriers' own sign, and leave the Fermi level within 0.5 eV of the gap.", "Doping only moves the Fermi level in the static crystal's bands, which is crude at 10²¹ per cm³. Phonon drag and polarons are left out, and whether the crystal can be so doped or so heated isn't calculated.", "The remaining notes are on the crystal's structure and ground state.", "The gap in r²SCAN is typically 20 to 30% too narrow, by our tests."], "caution": "Some of these results are doubtful; see the notes after them.", "values": {"net_doping_per_cm3": [1e+18, 1e+19, 1e+20, 1e+21], "seebeck_coefficient_microvolt_per_K": {"300 K": [-383, -194, -59, null], "600 K": [-472, -278, -109, null], "900 K": [-526, -330, -150, null]}, "seebeck_coefficient_with_scattering_by_density_of_states_microvolt_per_K": {"300 K": [-333, -152, -35, null], "600 K": [-423, -230, -72, null], "900 K": [-474, -279, -104, null]}, "seebeck_coefficient_by_axis_microvolt_per_K": {"a": {"300 K": [-383, -194, -59, null], "600 K": [-473, -278, -110, null], "900 K": [-527, -331, -151, null]}, "c": {"300 K": [-381, -192, -58, null], "600 K": [-470, -276, -107, null], "900 K": [-523, -326, -146, null]}}, "conductivity_over_relaxation_time_1e18_per_ohm_m_s": {"300 K": [0.067, 0.66, 6.3, null], "600 K": [0.065, 0.64, 6.1, null], "900 K": [0.062, 0.62, 5.9, null]}, "conductivity_over_relaxation_time_by_axis_1e18_per_ohm_m_s": {"a": {"300 K": [0.075, 0.75, 7.1, null], "600 K": [0.073, 0.73, 6.9, null], "900 K": [0.071, 0.7, 6.8, null]}, "c": {"300 K": [0.05, 0.5, 4.6, null], "600 K": [0.048, 0.48, 4.5, null], "900 K": [0.046, 0.46, 4.3, null]}}, "fermi_level_above_the_conduction_band_bottom_eV": {"300 K": [-0.05, 0.02, 0.18, null], "600 K": [-0.15, -0.03, 0.16, null], "900 K": [-0.28, -0.1, 0.14, null]}, "conductivity_mass_in_electron_masses": {"300 K": [0.42, 0.42, 0.45, null], "600 K": [0.44, 0.44, 0.46, null], "900 K": [0.45, 0.45, 0.47, null]}, "seebeck_mass_in_electron_masses": {"300 K": [0.42, 0.42, 0.43, null], "600 K": [0.42, 0.43, 0.43, null], "900 K": [0.43, 0.43, 0.44, null]}, "highest_power_factor_over_relaxation_time_1e10_W_per_m_K2_s": {"300 K": 2.7, "600 K": 7.5, "900 K": 13}, "doping_at_that_power_factor_per_cm3": {"300 K": 2e+19, "600 K": 7e+19, "900 K": 1e+20}, "seebeck_coefficient_at_that_power_factor_microvolt_per_K": {"300 K": -131, "600 K": -135, "900 K": -137}, "gap_of_these_bands_eV": 4.83}, "structure": {"cell": {"a": 5.291, "c": 5.397}, "sites": [["Sr", "1a", 0, 0, 0], ["Sb", "2d", "1/3", "2/3", 0.5], ["O", "6k", 0.3771, 0, 0.2951]], "relaxed_in": "r²SCAN", "starting_structure": "a measured one from the Crystallography Open Database"}, "ground_state": {"method": "r²SCAN", "program": "dft", "energy_above_hull_meV_per_atom": 0, "magnetic_order": "none"}, "notes_on_the_results": {"notes": ["The bands are r²SCAN's, corrected by a fit to HSE06's own levels at 43 k-points. Near the edges the fit misses a point that is left out of it by about 8 meV, on average.", "The bands have a gap of 4.83 eV, against a gap of 3.74 eV in r²SCAN with spin–orbit coupling.", "Within 0.3 eV of their bottom, the conduction bands have minima at Γ (one valley).", "A null Seebeck coefficient at one doping is where the Fermi level would lie over 0.5 eV beyond the gap, which wasn't calculated."], "on_the_method": {"known_error": "In our only tests with gaps over 1 eV in r²SCAN, on three oxides and TiCoSb, whose gaps reach 2.2 eV, it fell short of all 14 measured coefficients, typically by a third."}}, "run_times": {"this_property": ["r²SCAN+SOC single point with band energies, 2 runs (9 atoms, 81 k-points): 9 s (bands at 55 k-points) and 12 s (bands at 44 k-points) on 16 vCPUs (AMD EPYC).", "r²SCAN+SOC single point with band energies, 2 runs (9 atoms, 81 k-points): 13 s (bands at 6 k-points) and 15 s (bands at 13 k-points) on 4 vCPUs (AMD EPYC).", "Gaussian-process model of a hybrid's correction to the bands, 3 runs: 1 to 2 s each on 4 vCPUs (Intel Xeon), summing to 5 s.", "HSE06+SOC single point with band energies, 2 runs (9 atoms, 4×4×4 k-mesh, light settings): 86 s (bands at 12 k-points) and 94 s (bands at 18 k-points) on 16 vCPUs (AMD EPYC).", "BoltzTraP2, band interpolation and Boltzmann transport (9 atoms, 11 bands, 65 irreducible k-points): 12 s on 4 vCPUs (Intel Xeon).", "BoltzTraP2, band interpolation and search for valleys (9 atoms, 11 bands, 65 irreducible k-points): 4 s on 4 vCPUs (Intel Xeon).", "Together these used 57 vCPU-minutes."]}}